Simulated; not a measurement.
{"formula": "Am2(CN2)3", "space_group": "C2/m", "property": "relaxed structure and formation energy", "method": {"name": "r²SCAN", "program": "dft", "known_error": "On compounds of Pa to Cm in our tests, with or without rVV10, it missed over 50 measured formation enthalpies by 0.07 to 0.08 eV per atom and 147 volumes by 2.2% on average."}, "notes": ["DFT took every step of the relaxation. No distortion of lower symmetry was looked for, except any that an order of spins or orbitals brings, so the crystal may be unstable against one.", "The values with spin–orbit coupling rest on a further run, with no atom moved and the spins started along c. All the others leave it out. With Pa to Cm we haven't tested the coupling's effect on the formation energy against measurement, and it can differ much between functionals and between programs.", "The hull is built from a list of measured and predicted phases of these elements, in the same method. Most of those were relaxed by a learned potential and then loosely by DFT, which in a few left the potential's cell as it was.", "In our tests the cohesive energies of Th to Cm missed by up to 1 eV per atom.", "The density takes Am's mass number as 243.", "A label such as C1 counts that element's sites, in the structure's order.", "Nearly all the compounds of Am from which the hull is built are copies of like elements' compounds, so a missing competing phase is likelier than usual.", "A partly filled 5f shell has several states in r²SCAN, and a calculation can end in one that is up to 0.1 eV per atom above the lowest, with another gap and another ranking of the magnetic orders. In our tests, r²SCAN's volumes for metals with moments on americium ran from 4 to 15% too large. In our tests against measurement, r²SCAN bound trivalent americium too weakly, by about 0.8 eV for each Am atom, and tetravalent by 0.4. So it can make americium divalent where it really isn't.", "The moments on americium are the spins alone, without the orbital moment. In trivalent americium, the usual kind, the orbital moment cancels the spin, so americium may really have no moment.", "Americium has no stable isotope, so this crystal is radioactive.", "Without a U, r²SCAN can turn an insulating salt or complex with moments into a metal.", "r²SCAN can give a metal moments that are too large, or that the real one lacks, and can choose the wrong order."], "caution": "Some of these results are doubtful; see the notes after them.", "structure": {"cell": {"a": 14.646, "b": 3.943, "c": 5.294, "beta": 95.89}, "sites": [["Am", "4i", 0.1353, 0, 0.5649], ["C", "2a", 0, 0, 0], ["C", "4i", 0.3299, 0, 0.9167], ["N", "4i", 0.0096, 0, 0.2324], ["N", "4i", 0.3125, 0, 0.6822], ["N", "4i", 0.3441, 0, 0.1461]], "relaxed_in": "r²SCAN", "before_relaxation": {"source": "a guess, made by putting other elements into another crystal's structure, with its cell estimated from like compounds, by learned potentials and a fit to DFT's volumes", "space_group": "C2/m", "cell": {"a": 14.665, "b": 3.912, "c": 5.319, "beta": 96.34}, "sites": [["Am", "4i", 0.1358, 0, 0.5711], ["C", "2a", 0, 0, 0], ["C", "4i", 0.33, 0, 0.9096], ["N", "4i", 0.0107, 0, 0.2312], ["N", "4i", 0.3125, 0, 0.6764], ["N", "4i", 0.3446, 0, 0.1383]]}}, "values": {"formation_energy_eV_per_atom": -0.664, "energy_above_hull_meV_per_atom": 0, "cohesive_energy_eV_per_atom": 5.77, "band_gap_eV": 0.0, "states_at_fermi_level_per_eV_per_atom": 0.11, "unenhanced_sommerfeld_coefficient_mJ_per_K2_per_mol_of_atoms": 0.27, "density_g_per_cm3": 6.62, "volume_Å3_per_atom": 13.82, "magnetic_order": "ferromagnetic", "kind_of_order_is_decided_in_this_method": false, "net_moment_μB_per_formula_unit": 12.0, "formation_energy_with_spin_orbit_eV_per_atom": -0.691, "band_gap_with_spin_orbit_eV": 0.0, "states_at_fermi_level_with_spin_orbit_per_eV_per_atom": 0.35, "dimensions_of_bonding": 3, "is_polar": false, "nearest_neighbours_Å": {"C–N": 1.21, "Am–N": 2.41}, "neighbours": {"Am": "7 N at 2.41 to 2.61 Å", "C1": "2 N at 1.22 Å (180° apart)", "C2": "2 N at 1.21 and 1.24 Å (178° apart)", "N1": "1 C at 1.22 Å and 2 Am at 2.41 and 2.47 Å", "N2": "1 C at 1.24 Å and 3 Am (2 at 2.53 and 1 at 2.61 Å)", "N3": "1 C at 1.21 Å and 2 Am at 2.50 Å"}, "shortest_distances_of_other_pairs_Å": {"Am–Am": 3.94}, "lowest_mixture_of_other_formulas": [{"formula": "AmCN2", "space_group": "R-3m", "share_of_atoms": 0.727, "formation_energy_eV_per_atom": -0.767, "structure_is_by_analogy": true}, {"formula": "N2", "space_group": "Pa-3", "share_of_atoms": 0.182, "formation_energy_eV_per_atom": -0.016, "structure_is_from": "the Materials Project"}, {"formula": "C", "share_of_atoms": 0.091}], "energy_above_that_mixture_meV_per_atom": -103}, "notes_on_the_results": {"notes": ["The states at the Fermi level are averaged over about 0.1 eV. Its bands overlap so little that this average may be what gives it most of them, so they and the Sommerfeld coefficient are only rough.", "Through its 7 N, Am shares edges with 5 Am. That count leaves out C.", "The formation energy is relative to distorted double hcp Am (antiferromagnetic in r²SCAN, unlike the real metal), graphite and N₂ molecules.", "Another structure of this formula, one built by analogy with a form of Y₂C₃N₆, in space group R-3c, lies 36 meV per atom above the crystal.", "The relaxed crystal is itself among the listed phases, one built by analogy with a form of Sm₂C₃N₆.", "The magnetic order is undecided, since the lowest states are too close to rank with confidence.", "Any gap is under 0.05 eV, as the valence and conduction bands touch or nearly do. DFT can miss strong correlation in the 5f bands of americium, so the real states at the Fermi level may be quite different.", "With spin–orbit coupling it has no gap, as the valence and conduction bands, of both spins together, overlap by at least 0.10 eV. Without it there is none, as they overlap by at least 0.02 eV. The two overlaps come from different k-points, so a change in them needn't all be the coupling's."]}, "run_times": {"relaxation_and_ground_state": ["r²SCAN single point (11 atoms, 72 k-points, spin-polarised): 36 s on 4 vCPUs (Intel Xeon).", "r²SCAN single point, 18 runs (spin-polarised): from 8 s (11 atoms, 240 k-points, light settings) to 4.2 min (44 atoms, 72 k-points, light settings) on 16 vCPUs, summing to 14 min.", "r²SCAN relaxation (11 atoms, 288 k-points, spin-polarised, 7 steps): 72 s on 16 vCPUs (Intel Xeon).", "r²SCAN single point with band energies, 4 runs (11 atoms, 640 k-points, spin-polarised): from 27 s to 72 s (both of those: bands at 15 k-points) on 16 vCPUs, summing to 3.3 min.", "r²SCAN single point with density of states (11 atoms, 120 k-points, 960-point k-mesh for the density of states, spin-polarised): 26 s on 16 vCPUs (Intel Xeon).", "r²SCAN+SOC single point with density of states (11 atoms, 120 k-points, 960-point k-mesh for the density of states): 3.0 min on 16 vCPUs (Intel Xeon).", "r²SCAN+SOC single point with band energies (11 atoms, 120 k-points, bands at 18 k-points): 1.8 min on 16 vCPUs (Intel Xeon).", "Together these used 6.2 vCPU-hours."]}}